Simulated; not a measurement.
{"reaction": "SiH3(NEt2) → SiH2 + HNEt2", "what": "Reductive elimination of H–NEt2 from (diethylamino)silane, in the gas", "ligands": {"NEt2": "diethylamido"}, "about": "Each species is calculated as one uncharged molecule in vacuum, in its lowest form found, whatever its form in a real solid, liquid or vapour. Molecules are chosen to fill series, and some have never been made.", "series": ["Reductive elimination of H–NEt2 from MH3(NEt2), in the gas", "Reductive elimination of H–X from SiH3X, in the gas"], "method": {"program": "The DFT code, in Gaussian basis sets, with all electrons and scalar relativity (X2C).", "structures": "Shapes, conformers and spins were searched with the learned potential OrbMol-v2. The lowest few of each spin were then relaxed in PBE0-D3(BJ), which also gave the harmonic vibrations. That used x2c-TZVPPall on C and H, and the energies' basis on other atoms.", "energies": "Single points on those structures, each with a search for lower electronic states, in x2c-TZVPPall (quadruple zeta from K on) with added diffuse functions, and with no counterpoise correction. Open shells are unrestricted, and so is a singlet where that lowers it. Each species has the spin that is lowest in ωB97M-V, which is the main method. ωB97M(2) is a double hybrid.", "CCSD(T)": "On restricted Hartree–Fock orbitals, in x2c-TZVPPall, plus MP2's change on going to x2c-QZVPPall with added diffuse functions. Hf to Hg instead have cc-pwCVTZ-PP and cc-pwCVQZ-PP, with core potentials. The valence is correlated, with any shells just under it, and the rest is frozen. It isn't extrapolated to a complete basis.", "thermal_terms": "An ideal gas at 1 bar, of rigid rotors with PBE0-D3(BJ)'s unscaled harmonic vibrations. The entropy of modes under about 100 cm⁻¹ is damped by Grimme's formula. Only one conformer counts, so entropies and free energies of floppy molecules are rough. All the methods share these terms, and the spin–orbit shift.", "charges_and_bond_orders": "Intrinsic charges and spin populations come from the DFT code's own form of intrinsic atomic orbitals, and bond orders are Wiberg–Mayer indices in similar orbitals.", "spin_orbit_coupling": "Only degenerate radicals' first-order lowering is counted, from their PBE0 orbitals, or for a free atom from the DFT code's built-in PBE atom."}, "check_against_measurements": "This reaction counts as unchecked, as the check had too few cases like it. On 16 measured enthalpies of reductive elimination (of H2, CH4, SiH4 or a halogen, mostly from groups 13 and 14), ωB97M-V is off by a mean of 11 kJ/mol (3.7%), and passes the marks that were set beforehand.", "check_of_the_search": "Of 139 random reactions that were searched again, with 2.5 times the effort and other random starts, 0 of 263 species and 2 of 32 saddles came out over 4 kJ/mol lower. The largest fall in a barrier was 41 kJ/mol (13%). The reaction enthalpies moved by a mean of 0.1 kJ/mol (0.04%). That leaves out 1 whose repeat hadn't ended.", "products_less_reactants": {"enthalpy_at_298_K_kJ_per_mol": {"ωB97M-V": 262.3, "PBE0-D3(BJ)": 274.0, "r²SCAN-D4": 282.0, "ωB97M(2)": 267.4, "CCSD(T)": 265.2}, "agreement": "The 5 values agree on its sign. They span 20 kJ/mol, or 8% of ωB97M-V's.", "its_parts_kJ_per_mol": {"ωB97M-V electronic energy": 266.6, "spin–orbit shift": 0.0, "PBE0-D3(BJ) zero-point energy": -8.3, "heating to 298 K": 3.9}, "PBE0-D3(BJ)_entropy_at_298_K_J_per_mol_K": 152, "ωB97M-V_Gibbs_energy_at_1_bar_kJ_per_mol": {"298 K": 217, "500 K": 185, "700 K": 153}, "D3(BJ)_dispersion's_part_of_PBE0's_value_kJ_per_mol": 12.7}, "barrier": {"path": "One step, in the reactant's spin, in which a hydrogen moves from the centre to the ligand, which leaves. No other mechanism was searched, and one may be faster.", "search": "It's the lowest found in 32 tries with the learned potential OrbMol-v2, refined in PBE0-D3(BJ). Only the potential's own saddle, which lies close by, was followed downhill to both sides.", "check_against_measurements": "This reaction counts as unchecked, as the check had too few cases like it. A check on 9 measured activation energies (of β-hydride elimination from alkyls of B, Al and Ga, and of the decay of SiH4, Si2H6 and GeH4) missed its marks, as only 5 gave a saddle in PBE0. With ωB97M-V added for such saddles, 9 of the same cases give one, and ωB97M-V is off by a mean of 10 kJ/mol (6.3%), and most on Si2H6, whose saddle lies under its products. Its changes between like molecules are 83% off, and too few are clear for a verdict.", "from_the_separate_reactants_to_the_saddle_without_tunnelling": {"enthalpy_at_298_K_kJ_per_mol": {"ωB97M-V": 272.5, "PBE0-D3(BJ)": 257.7, "r²SCAN-D4": 251.9, "ωB97M(2)": 275.2, "CCSD(T)": 272.2}, "agreement": "The 5 values agree on its sign. They span 23 kJ/mol, or 9% of ωB97M-V's.", "its_parts_kJ_per_mol": {"ωB97M-V electronic energy": 281.2, "spin–orbit shift": 0.0, "PBE0-D3(BJ) zero-point energy": -8.0, "heating to 298 K": -0.7}, "PBE0-D3(BJ)_entropy_at_298_K_J_per_mol_K": -6, "ωB97M-V_Gibbs_energy_at_1_bar_kJ_per_mol": {"298 K": 274, "500 K": 274, "700 K": 274}, "D3(BJ)_dispersion's_part_of_PBE0's_value_kJ_per_mol": -1.1}, "saddle_in_PBE0-D3(BJ)": {"imaginary_wavenumber_cm⁻¹": 1542, "breaking": [{"bond": "Si–H", "length_Å": 1.602, "order": 0.62}, {"bond": "Si–N", "length_Å": 1.878, "order": 0.83}], "forming": [{"bond": "N–H", "length_Å": 1.407, "order": 0.33}], "moving_hydrogen's_intrinsic_charge_e": 0.15, "centre's_intrinsic_charge_e": 0.29, "atoms_Å": "Si 0.000 0.000 0.000; H 0.554 1.286 -0.550; H 0.521 -1.115 1.025; H -1.486 0.163 -0.062; C 2.206 0.055 3.492; C 1.641 0.538 2.172; N 0.331 0.011 1.849; C -0.750 0.211 2.799; C -1.205 1.657 2.877; H 2.220 -1.036 3.533; H 1.629 0.421 4.344; H 3.229 0.414 3.613; H 1.626 1.637 2.138; H 2.306 0.229 1.354; H -1.582 -0.423 2.482; H -0.446 -0.151 3.785; H -2.079 1.750 3.525; H -0.422 2.303 3.278; H -1.480 2.027 1.887"}}, "rates": {"method": "Transition-state theory for this one path, with no tunnelling or recrossing. It's capped where the step or its reverse would outrun the collisions of hard spheres 5 Å across. It's the forward rate alone, in the high-pressure limit, so a small molecule at a reactor's pressure can be far slower, and a surface far faster. The rates aren't checked against measurements, and an error of 10 kJ/mol changes one 8-fold at 300 °C. The methods share their entropies, whose error can be tenfold too, and isn't in the spread.", "200 °C": {"log10_of_the_rate_per_s": {"ωB97M-V": -17.3, "PBE0-D3(BJ)": -15.7, "r²SCAN-D4": -15.0, "ωB97M(2)": -17.6, "CCSD(T)": -17.3}, "spread_across_methods_in_powers_of_ten": 2.6, "in_ωB97M-V": {"set_by": "the saddle", "ΔH_kJ_per_mol": 272, "log10_of_the_prefactor_of_exp(−ΔH/RT)_per_s": 12.7}}, "300 °C": {"log10_of_the_rate_per_s": {"ωB97M-V": -11.9, "PBE0-D3(BJ)": -10.6, "r²SCAN-D4": -10.1, "ωB97M(2)": -12.2, "CCSD(T)": -11.9}, "spread_across_methods_in_powers_of_ten": 2.1, "in_ωB97M-V": {"set_by": "the saddle", "ΔH_kJ_per_mol": 272, "log10_of_the_prefactor_of_exp(−ΔH/RT)_per_s": 12.8}}, "400 °C": {"log10_of_the_rate_per_s": {"ωB97M-V": -8.2, "PBE0-D3(BJ)": -7.0, "r²SCAN-D4": -6.5, "ωB97M(2)": -8.4, "CCSD(T)": -8.1}, "spread_across_methods_in_powers_of_ten": 1.8, "in_ωB97M-V": {"set_by": "the saddle", "ΔH_kJ_per_mol": 271, "log10_of_the_prefactor_of_exp(−ΔH/RT)_per_s": 12.9}}}, "species": [{"species": "SiH3(NEt2)", "name": "(diethylamino)silane", "formula": "C4H13NSi", "spin": "singlet", "starts_relaxed": {"by the learned potential": 32, "by DFT, until clearly higher": 3}, "in_PBE0-D3(BJ)": {"bonds_to_the_centre": [{"ligand": "H", "count": 2, "distances_Å": {"Si–H": 1.486}, "bond_order": 0.94, "relaxed_force_constant_N_per_m": 279, "ligand's_intrinsic_charge_e": -0.14}, {"ligand": "H", "count": 1, "distances_Å": {"Si–H": 1.497}, "bond_order": 0.89, "relaxed_force_constant_N_per_m": 264, "ligand's_intrinsic_charge_e": -0.17}, {"ligand": "NEt2", "count": 1, "distances_Å": {"Si–N": 1.716}, "bond_order": 0.9, "relaxed_force_constant_N_per_m": 422, "ligand's_intrinsic_charge_e": -0.33}], "angles_degrees": {"H–Si–H": [107, 111], "H–Si–N": [108, 116]}, "centre's_charge_e": {"intrinsic": 0.78, "Bader": 2.83}, "dipole_moment_D": 1.19, "highest_filled_level_eV": -6.34, "orbital_gap_eV": 6.12, "zero_point_energy_kJ_per_mol": 431.2, "entropy_at_298_K_J_per_mol_K": 389, "strongest_harmonic_infrared_bands_[cm⁻¹,km/mol]": [[972, 349], [1232, 136], [2149, 175], [2213, 217], [3125, 86]], "atoms_Å": "Si 0.000 0.000 0.000; H 1.128 -0.502 -0.828; H -1.266 -0.701 -0.338; H -0.195 1.442 -0.351; C 2.005 1.199 2.777; C 1.722 -0.152 2.136; N 0.367 -0.321 1.645; C -0.693 -0.312 2.636; C -0.598 -1.451 3.636; H 1.388 1.362 3.662; H 1.808 2.013 2.076; H 3.050 1.262 3.088; H 2.402 -0.301 1.293; H 1.956 -0.949 2.850; H -0.728 0.644 3.178; H -1.646 -0.389 2.105; H -1.461 -1.437 4.306; H -0.575 -2.414 3.122; H 0.296 -1.376 4.257"}}, {"species": "SiH2", "name": "silylene", "formula": "H2Si", "spin": "singlet", "spins_tried": ["singlet", "triplet"], "starts_relaxed": {"by the learned potential": 14, "by DFT, until clearly higher": 6}, "in_PBE0-D3(BJ)": {"bonds_to_the_centre": [{"ligand": "H", "count": 2, "distances_Å": {"Si–H": 1.525}, "bond_order": 0.98, "relaxed_force_constant_N_per_m": 239, "ligand's_intrinsic_charge_e": -0.12}], "angles_degrees": {"H–Si–H": [91]}, "centre's_charge_e": {"intrinsic": 0.23, "Bader": 1.36}, "dipole_moment_D": 0.16, "highest_filled_level_eV": -6.89, "orbital_gap_eV": 3.77, "zero_point_energy_kJ_per_mol": 30.5, "entropy_at_298_K_J_per_mol_K": 208, "strongest_harmonic_infrared_bands_[cm⁻¹,km/mol]": [[1009, 74], [2042, 479]], "atoms_Å": "Si 0.000 0.000 0.000; H -1.239 -0.856 0.246; H 0.580 -1.053 -0.939"}}, {"species": "HNEt2", "name": "diethylamine", "formula": "C4H11N", "smiles": "CCNCC", "spin": "singlet"}], "run_times": ["search over shapes, conformers and spins, with the learned potential OrbMol-v2, 3 runs (3 to 19 atoms): 11 to 100 s each on 4 vCPUs (AMD EPYC).", "PBE0-D3(BJ) relaxations and vibrations, in the DFT code (19 atoms): 48 s on 8 vCPUs (AMD EPYC).", "single points in four functionals, with PBE0's charges and bond orders, in the DFT code, 2 runs (19 atoms): 47 to 84 s each on 8 vCPUs (AMD EPYC).", "PBE0-D3(BJ) relaxations and vibrations, in the DFT code, 2 runs (3 to 16 atoms): 23 to 40 s each on 4 vCPUs (AMD EPYC, Intel Xeon).", "single points in four functionals, with PBE0's charges and bond orders, in the DFT code, 2 runs (3 to 16 atoms): 11 to 66 s each on 4 vCPUs (AMD EPYC).", "CCSD(T) in a triple-zeta basis, and MP2 in a quadruple-zeta one, in the DFT code, 3 runs (16 to 19 atoms): 30 to 163 s each on 16 vCPUs (AMD EPYC).", "CCSD(T) in a triple-zeta basis, and MP2 in a quadruple-zeta one, in the DFT code (3 atoms): 5 s on 4 vCPUs (AMD EPYC).", "search for the saddle point, with the learned potential OrbMol-v2 (19 atoms): 281 s on 4 vCPUs (AMD EPYC).", "PBE0-D3(BJ) saddle search and vibrations, in the DFT code (19 atoms): 75 s on 8 vCPUs (AMD EPYC)."]}